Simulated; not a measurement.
{"material": "amorphous Ti₀.₆Hf₀.₄O₂ on 4H-SiC", "family": "amorphous insulators on GaN and silicon carbide", "design": {"channel": "4H-SiC", "host": "Ti", "guest": "Hf", "share": 0.4, "nitrogen": 0}, "what": "one periodic stack of amorphous Ti₀.₆Hf₀.₄O₂ and 4H-SiC(0001), with two interfaces", "formula": "Hf13Ti19C120H24O76Si120", "method": "Quenched from the melt with the learned potential PET-MAD, and partly relaxed in r²SCAN with the channel's inner planes held. The barriers use this stack's line-up, HSE06 edges for the channel, and dielectric-dependent PBE0 edges for the vibrating glass. The channel is two mirrored halves, whose backs are capped with hydrogen and face each other across a gap.", "check_against_measurements": {"summary": "Barriers for holes were compared with 18 photoemission values from three groups, mostly of simple oxides on GaN. A change of insulator within one group's values was 0.63 eV off, against 1.03 eV for predicting no change, but among the metal oxides alone it was hardly better than predicting no change. Barriers for electrons failed the same check (1.6 eV off, no better than no change), and oxynitrides, the interface's own dipole and the other properties are unchecked.", "properties": {"barrier for holes": {"bar": "missed, with an error in a change of 0.63 eV, where 0.5 was allowed and predicting no change gives 1.03", "least_change_taken_as_resolved": "0.65 eV"}}, "failed": {"barrier for electrons": "an error in a change of 1.63 eV, against a bar of 0.50 and 1.60 for predicting no change"}}, "known_limit": "Against 12 measured cases on GaN and SiC, ten of this method's conduction edges were within about 0.8 eV, as often high as low. MgO's was about 3 eV too low, and that of an oxide of Al and Ti 1.5 eV too high. So a change in the barrier for electrons between insulators was no better than predicting none.", "caveats": ["By our own rule, a cell is partly crystallised if its cations' strongest Bragg peak is over half a perfect crystal's. Glassy ones have 0.15 to 0.4 of it, and some lie between.", "The hybrid's gaps of these glasses can miss those of real films by about 2 eV either way. Silica's is 9.9 eV against a measured 8.9 (Afanas'ev and Stesmans, 2000), and MgO's barriers on GaN are 2.3 eV for holes and 0.1 for electrons, against a measured 1.2 and 2.8 (Supardan and colleagues, 2019)."], "quench_ps": 13.8, "partly_crystallised": false, "strongest_bragg_peak_of_the_cations": 0.39, "barriers_ev": {"electrons": 0.055, "holes": 1.724}, "r2scan_gap_at_one_k_point_ev": 1.999, "largest_force_left_ev_angstrom": 0.077, "structure_from_learned_potential": {"lattice_angstrom": [[9.228, 5.328, 0.0], [-9.228, 5.328, 0.0], [0.0, 0.0, 43.205]], "sites_fractional": [["Si", 0.001, 0.5071, 0.6343], ["Si", 0.1683, 0.8359, 0.6336], ["Si", 0.0018, 0.0068, 0.6348], ["Si", 0.1724, 0.3366, 0.6355], ["Si", 0.3338, 0.6663, 0.6363], ["Si", 0.3323, 0.1683, 0.6337], ["Si", 0.5046, 0.5085, 0.6349], ["Si", 0.6702, 0.8401, 0.6346], ["Si", 0.4985, 0.0035, 0.6335], ["Si", 0.6683, 0.3368, 0.6345], ["Si", 0.8328, 0.6709, 0.6326], ["Si", 0.8353, 0.1697, 0.6341], ["C", 0.1695, 0.6694, 0.6201], ["C", 0.3331, 0.0034, 0.6185], ["C", 0.1679, 0.1704, 0.6195], ["C", 0.3358, 0.5024, 0.6201], ["C", 0.5002, 0.8352, 0.6211], ["C", 0.501, 0.3376, 0.6211], ["C", 0.6675, 0.6725, 0.6192], ["C", 0.8352, 0.0037, 0.6193], ["C", 0.668, 0.1702, 0.62], ["C", 0.8332, 0.5031, 0.619], ["C", 0.0013, 0.838, 0.6203], ["C", 0.0041, 0.3385, 0.6214], ["Si", 0.1675, 0.667, 0.5763], ["Si", 0.333, 0.0005, 0.5756], ["Si", 0.1667, 0.1673, 0.576], ["Si", 0.3336, 0.5002, 0.5764], ["Si", 0.4997, 0.8332, 0.5766], ["Si", 0.5001, 0.3341, 0.5765], ["Si", 0.6664, 0.6676, 0.5758], ["Si", 0.8335, 0.0003, 0.576], ["Si", 0.6669, 0.1673, 0.5762], ["Si", 0.8332, 0.5002, 0.5758], ["Si", 0.0003, 0.8344, 0.5762], ["Si", 0.0011, 0.3344, 0.5767], ["C", 0.1667, 0.5, 0.5616], ["C", 0.3333, 0.8333, 0.5616], ["C", 0.1667, 1.0, 0.5616], ["C", 0.3333, 0.3333, 0.5616], ["C", 0.5, 0.6667, 0.5616], ["C", 0.5, 0.1667, 0.5616], ["C", 0.6667, 0.5, 0.5616], ["C", 0.8333, 0.8333, 0.5616], ["C", 0.6667, 1.0, 0.5616], ["C", 0.8333, 0.3333, 0.5616], ["C", 0.0, 0.6667, 0.5616], ["C", 0.0, 0.1667, 0.5616], ["Si", 0.1667, 0.5, 0.5177], ["Si", 0.3333, 0.8333, 0.5177], ["Si", 0.1667, 1.0, 0.5177], ["Si", 0.3333, 0.3333, 0.5177], ["Si", 0.5, 0.6667, 0.5177], ["Si", 0.5, 0.1667, 0.5177], ["Si", 0.6667, 0.5, 0.5177], ["Si", 0.8333, 0.8333, 0.5177], ["Si", 0.6667, 1.0, 0.5177], ["Si", 0.8333, 0.3333, 0.5177], ["Si", 0.0, 0.6667, 0.5177], ["Si", 0.0, 0.1667, 0.5177], ["C", 0.1667, 0.6667, 0.5031], ["C", 0.3333, 0.0, 0.5031], ["C", 0.1667, 0.1667, 0.5031], ["C", 0.3333, 0.5, 0.5031], ["C", 0.5, 0.8333, 0.5031], ["C", 0.5, 0.3333, 0.5031], ["C", 0.6667, 0.6667, 0.5031], ["C", 0.8333, 0.0, 0.5031], ["C", 0.6667, 0.1667, 0.5031], ["C", 0.8333, 0.5, 0.5031], ["C", 0.0, 0.8333, 0.5031], ["C", 0.0, 0.3333, 0.5031], ["Si", 0.1667, 0.6667, 0.4594], ["Si", 0.3333, 0.0, 0.4594], ["Si", 0.1667, 0.1667, 0.4594], ["Si", 0.3333, 0.5, 0.4594], ["Si", 0.5, 0.8333, 0.4594], ["Si", 0.5, 0.3333, 0.4594], ["Si", 0.6667, 0.6667, 0.4594], ["Si", 0.8333, 0.0, 0.4594], ["Si", 0.6667, 0.1667, 0.4594], ["Si", 0.8333, 0.5, 0.4594], ["Si", 0.0, 0.8333, 0.4594], ["Si", 0.0, 0.3333, 0.4594], ["C", 1.0, 0.5, 0.445], ["C", 0.1667, 0.8333, 0.445], ["C", 0.0, 0.0, 0.445], ["C", 0.1667, 0.3333, 0.445], ["C", 0.3333, 0.6667, 0.445], ["C", 0.3333, 0.1667, 0.445], ["C", 0.5, 0.5, 0.445], ["C", 0.6667, 0.8333, 0.445], ["C", 0.5, 1.0, 0.445], ["C", 0.6667, 0.3333, 0.445], ["C", 0.8333, 0.6667, 0.445], ["C", 0.8333, 0.1667, 0.445], ["Si", 1.0, 0.5, 0.4012], ["Si", 0.1667, 0.8333, 0.4012], ["Si", 0.0, 0.0, 0.4012], ["Si", 0.1667, 0.3333, 0.4012], ["Si", 0.3333, 0.6667, 0.4012], ["Si", 0.3333, 0.1667, 0.4012], ["Si", 0.5, 0.5, 0.4012], ["Si", 0.6667, 0.8333, 0.4012], ["Si", 0.5, 1.0, 0.4012], ["Si", 0.6667, 0.3333, 0.4012], ["Si", 0.8333, 0.6667, 0.4012], ["Si", 0.8333, 0.1667, 0.4012], ["C", 0.1667, 0.6667, 0.3866], ["C", 0.3333, 0.0, 0.3866], ["C", 0.1667, 0.1667, 0.3866], ["C", 0.3333, 0.5, 0.3866], ["C", 0.5, 0.8333, 0.3866], ["C", 0.5, 0.3333, 0.3866], ["C", 0.6667, 0.6667, 0.3866], ["C", 0.8333, 0.0, 0.3866], ["C", 0.6667, 0.1667, 0.3866], ["C", 0.8333, 0.5, 0.3866], ["C", 0.0, 0.8333, 0.3866], ["C", 0.0, 0.3333, 0.3866], ["H", 0.1667, 0.6667, 0.3618], ["H", 0.3333, 0.0, 0.3618], ["H", 0.1667, 0.1667, 0.3618], ["H", 0.3333, 0.5, 0.3618], ["H", 0.5, 0.8333, 0.3618], ["H", 0.5, 0.3333, 0.3618], ["H", 0.6667, 0.6667, 0.3618], ["H", 0.8333, 0.0, 0.3618], ["H", 0.6667, 0.1667, 0.3618], ["H", 0.8333, 0.5, 0.3618], ["H", 0.0, 0.8333, 0.3618], ["H", 0.0, 0.3333, 0.3618], ["Si", 1.0, 0.5004, 0.0003], ["Si", 0.164, 0.8318, 0.0001], ["Si", 0.0029, 0.0031, 0.9998], ["Si", 0.1691, 0.3355, 0.0017], ["Si", 0.3296, 0.6676, 0.9996], ["Si", 0.3343, 0.168, 0.0006], ["Si", 0.5034, 0.5049, 0.9994], ["Si", 0.6682, 0.8372, 0.9997], ["Si", 0.4983, 0.0017, 0.9995], ["Si", 0.6652, 0.3329, 0.9982], ["Si", 0.8362, 0.6741, 0.9989], ["Si", 0.8356, 0.1706, 0.0001], ["C", 0.1644, 0.6669, 0.0152], ["C", 0.3315, 0.9996, 0.0145], ["C", 0.1682, 0.1685, 0.0147], ["C", 0.3351, 0.503, 0.0142], ["C", 0.499, 0.8345, 0.0135], ["C", 0.5012, 0.3358, 0.014], ["C", 0.6688, 0.6707, 0.0142], ["C", 0.8361, 0.0038, 0.0143], ["C", 0.6676, 0.1682, 0.0139], ["C", 0.8321, 0.5018, 0.0126], ["C", 0.0016, 0.8373, 0.0148], ["C", 0.0013, 0.3351, 0.015], ["Si", 0.1662, 0.6668, 0.0585], ["Si", 0.3328, 0.9997, 0.0582], ["Si", 0.1668, 0.1666, 0.0585], ["Si", 0.3339, 0.5008, 0.0582], ["Si", 0.4997, 0.8335, 0.0578], ["Si", 0.5006, 0.3339, 0.0579], ["Si", 0.6672, 0.6674, 0.0579], ["Si", 0.8338, 0.0006, 0.0581], ["Si", 0.6668, 0.1669, 0.0579], ["Si", 0.8327, 0.5003, 0.0575], ["Si", 0.0002, 0.834, 0.0583], ["Si", 0.0, 0.3335, 0.0586], ["C", 0.1667, 0.5, 0.0727], ["C", 0.3333, 0.8333, 0.0727], ["C", 0.1667, 1.0, 0.0727], ["C", 0.3333, 0.3333, 0.0727], ["C", 0.5, 0.6667, 0.0727], ["C", 0.5, 0.1667, 0.0727], ["C", 0.6667, 0.5, 0.0727], ["C", 0.8333, 0.8333, 0.0727], ["C", 0.6667, 1.0, 0.0727], ["C", 0.8333, 0.3333, 0.0727], ["C", 0.0, 0.6667, 0.0727], ["C", 0.0, 0.1667, 0.0727], ["Si", 0.1667, 0.5, 0.1166], ["Si", 0.3333, 0.8333, 0.1166], ["Si", 0.1667, 1.0, 0.1166], ["Si", 0.3333, 0.3333, 0.1166], ["Si", 0.5, 0.6667, 0.1166], ["Si", 0.5, 0.1667, 0.1166], ["Si", 0.6667, 0.5, 0.1166], ["Si", 0.8333, 0.8333, 0.1166], ["Si", 0.6667, 1.0, 0.1166], ["Si", 0.8333, 0.3333, 0.1166], ["Si", 0.0, 0.6667, 0.1166], ["Si", 0.0, 0.1667, 0.1166], ["C", 0.1667, 0.6667, 0.1312], ["C", 0.3333, 0.0, 0.1312], ["C", 0.1667, 0.1667, 0.1312], ["C", 0.3333, 0.5, 0.1312], ["C", 0.5, 0.8333, 0.1312], ["C", 0.5, 0.3333, 0.1312], ["C", 0.6667, 0.6667, 0.1312], ["C", 0.8333, 0.0, 0.1312], ["C", 0.6667, 0.1667, 0.1312], ["C", 0.8333, 0.5, 0.1312], ["C", 0.0, 0.8333, 0.1312], ["C", 0.0, 0.3333, 0.1312], ["Si", 0.1667, 0.6667, 0.1748], ["Si", 0.3333, 0.0, 0.1748], ["Si", 0.1667, 0.1667, 0.1748], ["Si", 0.3333, 0.5, 0.1748], ["Si", 0.5, 0.8333, 0.1748], ["Si", 0.5, 0.3333, 0.1748], ["Si", 0.6667, 0.6667, 0.1748], ["Si", 0.8333, 0.0, 0.1748], ["Si", 0.6667, 0.1667, 0.1748], ["Si", 0.8333, 0.5, 0.1748], ["Si", 0.0, 0.8333, 0.1748], ["Si", 0.0, 0.3333, 0.1748], ["C", 1.0, 0.5, 0.1893], ["C", 0.1667, 0.8333, 0.1893], ["C", 0.0, 0.0, 0.1893], ["C", 0.1667, 0.3333, 0.1893], ["C", 0.3333, 0.6667, 0.1893], ["C", 0.3333, 0.1667, 0.1893], ["C", 0.5, 0.5, 0.1893], ["C", 0.6667, 0.8333, 0.1893], ["C", 0.5, 1.0, 0.1893], ["C", 0.6667, 0.3333, 0.1893], ["C", 0.8333, 0.6667, 0.1893], ["C", 0.8333, 0.1667, 0.1893], ["Si", 1.0, 0.5, 0.2331], ["Si", 0.1667, 0.8333, 0.2331], ["Si", 0.0, 0.0, 0.2331], ["Si", 0.1667, 0.3333, 0.2331], ["Si", 0.3333, 0.6667, 0.2331], ["Si", 0.3333, 0.1667, 0.2331], ["Si", 0.5, 0.5, 0.2331], ["Si", 0.6667, 0.8333, 0.2331], ["Si", 0.5, 1.0, 0.2331], ["Si", 0.6667, 0.3333, 0.2331], ["Si", 0.8333, 0.6667, 0.2331], ["Si", 0.8333, 0.1667, 0.2331], ["C", 0.1667, 0.6667, 0.2477], ["C", 0.3333, 0.0, 0.2477], ["C", 0.1667, 0.1667, 0.2477], ["C", 0.3333, 0.5, 0.2477], ["C", 0.5, 0.8333, 0.2477], ["C", 0.5, 0.3333, 0.2477], ["C", 0.6667, 0.6667, 0.2477], ["C", 0.8333, 0.0, 0.2477], ["C", 0.6667, 0.1667, 0.2477], ["C", 0.8333, 0.5, 0.2477], ["C", 0.0, 0.8333, 0.2477], ["C", 0.0, 0.3333, 0.2477], ["H", 0.1667, 0.6667, 0.2725], ["H", 0.3333, 0.0, 0.2725], ["H", 0.1667, 0.1667, 0.2725], ["H", 0.3333, 0.5, 0.2725], ["H", 0.5, 0.8333, 0.2725], ["H", 0.5, 0.3333, 0.2725], ["H", 0.6667, 0.6667, 0.2725], ["H", 0.8333, 0.0, 0.2725], ["H", 0.6667, 0.1667, 0.2725], ["H", 0.8333, 0.5, 0.2725], ["H", 0.0, 0.8333, 0.2725], ["H", 0.0, 0.3333, 0.2725], ["O", 0.8244, 0.7299, 0.7814], ["Ti", 0.7977, 0.1041, 0.8163], ["Hf", 0.4921, 0.868, 0.8822], ["O", 0.6496, 0.3138, 0.9601], ["O", 0.9057, 0.0458, 0.8472], ["O", 0.6856, 0.8474, 0.673], ["O", 0.0774, 0.9426, 0.7768], ["O", 0.0195, 0.3849, 0.7778], ["Ti", 0.4476, 0.6621, 0.8204], ["Ti", 0.5172, 0.5583, 0.9204], ["O", 0.2666, 0.3093, 0.7314], ["O", 0.7777, 0.3671, 0.8862], ["O", 0.6789, 0.3498, 0.6729], ["O", 0.8686, 0.428, 0.7275], ["Ti", 0.265, 0.4859, 0.8771], ["Ti", 0.1828, 0.679, 0.9339], ["O", 0.6848, 0.445, 0.8393], ["Ti", 0.6875, 0.6932, 0.7007], ["O", 0.8632, 0.7589, 0.8488], ["O", 0.4679, 0.8169, 0.802], ["O", 0.1944, 0.3339, 0.6739], ["Hf", 0.1857, 0.3456, 0.774], ["O", 0.7776, 0.8605, 0.7261], ["O", 0.2631, 0.5258, 0.8017], ["Hf", 0.0573, 0.4874, 0.8215], ["O", 0.2853, 0.2767, 0.809], ["O", 0.6821, 0.8565, 0.9623], ["O", 0.8803, 0.8719, 0.9079], ["O", 0.3246, 0.411, 0.9114], ["O", 0.4158, 0.2317, 0.9089], ["Hf", 0.0587, 0.5574, 0.7483], ["O", 0.7078, 0.9668, 0.8968], ["Ti", 0.1439, 0.1499, 0.7037], ["O", 0.8584, 0.3093, 0.8294], ["O", 0.2368, 0.8564, 0.7977], ["O", 0.0048, 0.6069, 0.7887], ["O", 0.1218, 0.3734, 0.8517], ["Hf", 0.8348, 0.5792, 0.8761], ["O", 0.0081, 0.0285, 0.6724], ["O", 0.6291, 0.3908, 0.7637], ["O", 0.1663, 0.3286, 0.9629], ["O", 0.6098, 0.7901, 0.8506], ["Ti", 0.6608, 0.5714, 0.7632], ["Hf", 0.8267, 0.0019, 0.9336], ["O", 0.3068, 0.6653, 0.9624], ["Ti", 0.2418, 0.9426, 0.7588], ["O", 0.3299, 0.6432, 0.6737], ["Hf", 0.3188, 0.0609, 0.8761], ["Ti", 0.3248, 0.9957, 0.692], ["O", 0.5344, 0.5998, 0.7306], ["O", 0.8522, 0.1814, 0.9613], ["O", 0.512, 0.0706, 0.9001], ["O", 0.2202, 0.5191, 0.7373], ["Ti", 0.7908, 0.8707, 0.867], ["O", 0.5169, 0.532, 0.6731], ["Ti", 0.7994, 0.0381, 0.7042], ["Hf", 0.3403, 0.5027, 0.7042], ["O", 0.4281, 0.4803, 0.8534], ["Ti", 0.9986, 0.8232, 0.9329], ["O", 0.5316, 0.5478, 0.7979], ["Hf", 0.017, 0.7793, 0.8127], ["Hf", 0.4499, 0.9938, 0.8129], ["O", 0.3273, 0.6577, 0.8555], ["Ti", 0.0337, 0.3491, 0.9384], ["O", 0.1789, 0.8416, 0.6713], ["O", 0.6592, 0.1332, 0.7896], ["O", 0.3357, 0.169, 0.9624], ["O", 0.2123, 0.1923, 0.8733], ["O", 0.1715, 0.771, 0.7379], ["O", 0.4147, 0.106, 0.7787], ["O", 0.3576, 0.9157, 0.8544], ["O", 0.4822, 0.0088, 0.6707], ["O", 0.4897, 0.0159, 0.962], ["O", 0.1419, 0.9831, 0.8383], ["Ti", 0.8279, 0.499, 0.6935], ["O", 0.3207, 0.1554, 0.6722], ["O", 0.0073, 0.4881, 0.9622], ["O", 0.0173, 0.1555, 0.7948], ["O", 0.4724, 0.196, 0.8416], ["O", 0.9812, 0.1182, 0.7288], ["O", 0.7536, 0.9508, 0.7924], ["O", 0.674, 0.5798, 0.8996], ["O", 0.3074, 0.8011, 0.9091], ["Ti", 0.6888, 0.2745, 0.8523], ["O", 0.4825, 0.6935, 0.907], ["O", 0.5121, 0.5171, 0.962], ["O", 0.4227, 0.0283, 0.7284], ["O", 0.9978, 0.6803, 0.9105], ["O", 0.8197, 0.6644, 0.6705], ["O", 0.0138, 0.1925, 0.9156], ["O", 0.1305, 0.4975, 0.91], ["O", 0.7059, 0.096, 0.7274], ["O", 0.1477, 0.8127, 0.9618], ["O", 0.0125, 0.6253, 0.8459], ["Hf", 0.9019, 0.9538, 0.7654], ["O", 0.8559, 0.7026, 0.9617], ["Ti", 0.4812, 0.3906, 0.8272], ["Ti", 0.5065, 0.165, 0.9367], ["Ti", 0.1224, 0.1432, 0.8361], ["O", 0.1679, 0.9891, 0.9125], ["O", 0.988, 0.5232, 0.6718], ["O", 0.8336, 0.1608, 0.6715], ["O", 0.1831, 0.0218, 0.721], ["Hf", 0.2157, 0.1956, 0.9259], ["Hf", 0.6017, 0.1895, 0.752], ["O", 0.6412, 0.0632, 0.8444], ["O", 0.7699, 0.6051, 0.7233], ["O", 0.0108, 0.0087, 0.961]]}, "structure_after_r2scan": {"lattice_angstrom": [[9.228, 5.328, 0.0], [-9.228, 5.328, 0.0], [0.0, 0.0, 43.205]], "sites_fractional": [["Si", 0.999, 0.5027, 0.6343], ["Si", 0.1663, 0.8313, 0.6333], ["Si", 0.0002, 0.0029, 0.6345], ["Si", 0.1707, 0.3329, 0.6354], ["Si", 0.3319, 0.6623, 0.6366], ["Si", 0.3303, 0.1648, 0.6339], ["Si", 0.503, 0.5046, 0.6349], ["Si", 0.6687, 0.8359, 0.6347], ["Si", 0.498, 0.0015, 0.6335], ["Si", 0.6671, 0.3335, 0.6342], ["Si", 0.8315, 0.6666, 0.6333], ["Si", 0.8333, 0.1657, 0.634], ["C", 0.1679, 0.6656, 0.6201], ["C", 0.3316, 0.0003, 0.6187], ["C", 0.1667, 0.1672, 0.6195], ["C", 0.3344, 0.4994, 0.6202], ["C", 0.4989, 0.8325, 0.6215], ["C", 0.4993, 0.3339, 0.6213], ["C", 0.6669, 0.6691, 0.6195], ["C", 0.8335, 0.0002, 0.6193], ["C", 0.667, 0.1674, 0.6199], ["C", 0.8322, 0.5002, 0.619], ["C", 0.9996, 0.8341, 0.6204], ["C", 0.0024, 0.3349, 0.6215], ["Si", 0.1672, 0.6662, 0.5763], ["Si", 0.3328, 0.0001, 0.5756], ["Si", 0.1666, 0.1668, 0.576], ["Si", 0.3334, 0.4998, 0.5765], ["Si", 0.4995, 0.8326, 0.5768], ["Si", 0.4996, 0.3334, 0.5765], ["Si", 0.6664, 0.6672, 0.576], ["Si", 0.8332, 0.9997, 0.576], ["Si", 0.6668, 0.1668, 0.5761], ["Si", 0.833, 0.4999, 0.5758], ["Si", 0.9998, 0.8336, 0.5762], ["Si", 0.0008, 0.3337, 0.5767], ["C", 0.1667, 0.5, 0.5616], ["C", 0.3333, 0.8333, 0.5616], ["C", 0.1667, 1.0, 0.5616], ["C", 0.3333, 0.3333, 0.5616], ["C", 0.5, 0.6667, 0.5616], ["C", 0.5, 0.1667, 0.5616], ["C", 0.6667, 0.5, 0.5616], ["C", 0.8333, 0.8333, 0.5616], ["C", 0.6667, 1.0, 0.5616], ["C", 0.8333, 0.3333, 0.5616], ["C", 0.0, 0.6667, 0.5616], ["C", 0.0, 0.1667, 0.5616], ["Si", 0.1667, 0.5, 0.5177], ["Si", 0.3333, 0.8333, 0.5177], ["Si", 0.1667, 1.0, 0.5177], ["Si", 0.3333, 0.3333, 0.5177], ["Si", 0.5, 0.6667, 0.5177], ["Si", 0.5, 0.1667, 0.5177], ["Si", 0.6667, 0.5, 0.5177], ["Si", 0.8333, 0.8333, 0.5177], ["Si", 0.6667, 1.0, 0.5177], ["Si", 0.8333, 0.3333, 0.5177], ["Si", 0.0, 0.6667, 0.5177], ["Si", 0.0, 0.1667, 0.5177], ["C", 0.1667, 0.6667, 0.5031], ["C", 0.3333, 0.0, 0.5031], ["C", 0.1667, 0.1667, 0.5031], ["C", 0.3333, 0.5, 0.5031], ["C", 0.5, 0.8333, 0.5031], ["C", 0.5, 0.3333, 0.5031], ["C", 0.6667, 0.6667, 0.5031], ["C", 0.8333, 0.0, 0.5031], ["C", 0.6667, 0.1667, 0.5031], ["C", 0.8333, 0.5, 0.5031], ["C", 0.0, 0.8333, 0.5031], ["C", 0.0, 0.3333, 0.5031], ["Si", 0.1667, 0.6667, 0.4594], ["Si", 0.3333, 0.0, 0.4594], ["Si", 0.1667, 0.1667, 0.4594], ["Si", 0.3333, 0.5, 0.4594], ["Si", 0.5, 0.8333, 0.4594], ["Si", 0.5, 0.3333, 0.4594], ["Si", 0.6667, 0.6667, 0.4594], ["Si", 0.8333, 0.0, 0.4594], ["Si", 0.6667, 0.1667, 0.4594], ["Si", 0.8333, 0.5, 0.4594], ["Si", 0.0, 0.8333, 0.4594], ["Si", 0.0, 0.3333, 0.4594], ["C", 1.0, 0.5, 0.445], ["C", 0.1667, 0.8333, 0.445], ["C", 0.0, 0.0, 0.445], ["C", 0.1667, 0.3333, 0.445], ["C", 0.3333, 0.6667, 0.445], ["C", 0.3333, 0.1667, 0.445], ["C", 0.5, 0.5, 0.445], ["C", 0.6667, 0.8333, 0.445], ["C", 0.5, 1.0, 0.445], ["C", 0.6667, 0.3333, 0.445], ["C", 0.8333, 0.6667, 0.445], ["C", 0.8333, 0.1667, 0.445], ["Si", 1.0, 0.5, 0.4012], ["Si", 0.1667, 0.8333, 0.4012], ["Si", 0.0, 0.0, 0.4012], ["Si", 0.1667, 0.3333, 0.4012], ["Si", 0.3333, 0.6667, 0.4012], ["Si", 0.3333, 0.1667, 0.4012], ["Si", 0.5, 0.5, 0.4012], ["Si", 0.6667, 0.8333, 0.4012], ["Si", 0.5, 1.0, 0.4012], ["Si", 0.6667, 0.3333, 0.4012], ["Si", 0.8333, 0.6667, 0.4012], ["Si", 0.8333, 0.1667, 0.4012], ["C", 0.1667, 0.6667, 0.3866], ["C", 0.3333, 0.0, 0.3866], ["C", 0.1667, 0.1667, 0.3866], ["C", 0.3333, 0.5, 0.3866], ["C", 0.5, 0.8333, 0.3866], ["C", 0.5, 0.3333, 0.3866], ["C", 0.6667, 0.6667, 0.3866], ["C", 0.8333, 0.0, 0.3866], ["C", 0.6667, 0.1667, 0.3866], ["C", 0.8333, 0.5, 0.3866], ["C", 0.0, 0.8333, 0.3866], ["C", 0.0, 0.3333, 0.3866], ["H", 0.1667, 0.6667, 0.3618], ["H", 0.3333, 0.0, 0.3618], ["H", 0.1667, 0.1667, 0.3618], ["H", 0.3333, 0.5, 0.3618], ["H", 0.5, 0.8333, 0.3618], ["H", 0.5, 0.3333, 0.3618], ["H", 0.6667, 0.6667, 0.3618], ["H", 0.8333, 0.0, 0.3618], ["H", 0.6667, 0.1667, 0.3618], ["H", 0.8333, 0.5, 0.3618], ["H", 0.0, 0.8333, 0.3618], ["H", 0.0, 0.3333, 0.3618], ["Si", 0.9995, 0.4968, 0.0003], ["Si", 0.1625, 0.8272, 0.0003], ["Si", 0.0018, 0.9995, 0.9997], ["Si", 0.1676, 0.3322, 0.0015], ["Si", 0.3295, 0.665, 0.0001], ["Si", 0.3334, 0.1653, 0.0005], ["Si", 0.5017, 0.5016, 0.0001], ["Si", 0.6672, 0.8342, 0.9998], ["Si", 0.4975, 0.9991, 0.9993], ["Si", 0.6633, 0.33, 0.9984], ["Si", 0.8341, 0.6698, 0.9995], ["Si", 0.834, 0.1666, 1.0], ["C", 0.1639, 0.6638, 0.0154], ["C", 0.3306, 0.9968, 0.0141], ["C", 0.1673, 0.1656, 0.0146], ["C", 0.3336, 0.4999, 0.0143], ["C", 0.4987, 0.8327, 0.0135], ["C", 0.5, 0.3329, 0.0142], ["C", 0.6673, 0.6678, 0.0145], ["C", 0.8351, 0.0007, 0.0142], ["C", 0.6665, 0.1656, 0.0137], ["C", 0.8314, 0.4985, 0.0126], ["C", 0.0006, 0.834, 0.0148], ["C", 0.9999, 0.3315, 0.015], ["Si", 0.166, 0.6661, 0.0585], ["Si", 0.3326, 0.999, 0.058], ["Si", 0.1666, 0.1661, 0.0584], ["Si", 0.3334, 0.5001, 0.0582], ["Si", 0.4997, 0.8333, 0.0578], ["Si", 0.5003, 0.3333, 0.058], ["Si", 0.6669, 0.667, 0.0581], ["Si", 0.8338, 0.0002, 0.0581], ["Si", 0.6666, 0.1664, 0.0578], ["Si", 0.8326, 0.4995, 0.0575], ["Si", 0.0001, 0.8336, 0.0583], ["Si", 0.9998, 0.3329, 0.0585], ["C", 0.1667, 0.5, 0.0727], ["C", 0.3333, 0.8333, 0.0727], ["C", 0.1667, 1.0, 0.0727], ["C", 0.3333, 0.3333, 0.0727], ["C", 0.5, 0.6667, 0.0727], ["C", 0.5, 0.1667, 0.0727], ["C", 0.6667, 0.5, 0.0727], ["C", 0.8333, 0.8333, 0.0727], ["C", 0.6667, 1.0, 0.0727], ["C", 0.8333, 0.3333, 0.0727], ["C", 0.0, 0.6667, 0.0727], ["C", 0.0, 0.1667, 0.0727], ["Si", 0.1667, 0.5, 0.1166], ["Si", 0.3333, 0.8333, 0.1166], ["Si", 0.1667, 1.0, 0.1166], ["Si", 0.3333, 0.3333, 0.1166], ["Si", 0.5, 0.6667, 0.1166], ["Si", 0.5, 0.1667, 0.1166], ["Si", 0.6667, 0.5, 0.1166], ["Si", 0.8333, 0.8333, 0.1166], ["Si", 0.6667, 1.0, 0.1166], ["Si", 0.8333, 0.3333, 0.1166], ["Si", 0.0, 0.6667, 0.1166], ["Si", 0.0, 0.1667, 0.1166], ["C", 0.1667, 0.6667, 0.1312], ["C", 0.3333, 0.0, 0.1312], ["C", 0.1667, 0.1667, 0.1312], ["C", 0.3333, 0.5, 0.1312], ["C", 0.5, 0.8333, 0.1312], ["C", 0.5, 0.3333, 0.1312], ["C", 0.6667, 0.6667, 0.1312], ["C", 0.8333, 0.0, 0.1312], ["C", 0.6667, 0.1667, 0.1312], ["C", 0.8333, 0.5, 0.1312], ["C", 0.0, 0.8333, 0.1312], ["C", 0.0, 0.3333, 0.1312], ["Si", 0.1667, 0.6667, 0.1748], ["Si", 0.3333, 0.0, 0.1748], ["Si", 0.1667, 0.1667, 0.1748], ["Si", 0.3333, 0.5, 0.1748], ["Si", 0.5, 0.8333, 0.1748], ["Si", 0.5, 0.3333, 0.1748], ["Si", 0.6667, 0.6667, 0.1748], ["Si", 0.8333, 0.0, 0.1748], ["Si", 0.6667, 0.1667, 0.1748], ["Si", 0.8333, 0.5, 0.1748], ["Si", 0.0, 0.8333, 0.1748], ["Si", 0.0, 0.3333, 0.1748], ["C", 1.0, 0.5, 0.1893], ["C", 0.1667, 0.8333, 0.1893], ["C", 0.0, 0.0, 0.1893], ["C", 0.1667, 0.3333, 0.1893], ["C", 0.3333, 0.6667, 0.1893], ["C", 0.3333, 0.1667, 0.1893], ["C", 0.5, 0.5, 0.1893], ["C", 0.6667, 0.8333, 0.1893], ["C", 0.5, 1.0, 0.1893], ["C", 0.6667, 0.3333, 0.1893], ["C", 0.8333, 0.6667, 0.1893], ["C", 0.8333, 0.1667, 0.1893], ["Si", 1.0, 0.5, 0.2331], ["Si", 0.1667, 0.8333, 0.2331], ["Si", 0.0, 0.0, 0.2331], ["Si", 0.1667, 0.3333, 0.2331], ["Si", 0.3333, 0.6667, 0.2331], ["Si", 0.3333, 0.1667, 0.2331], ["Si", 0.5, 0.5, 0.2331], ["Si", 0.6667, 0.8333, 0.2331], ["Si", 0.5, 1.0, 0.2331], ["Si", 0.6667, 0.3333, 0.2331], ["Si", 0.8333, 0.6667, 0.2331], ["Si", 0.8333, 0.1667, 0.2331], ["C", 0.1667, 0.6667, 0.2477], ["C", 0.3333, 0.0, 0.2477], ["C", 0.1667, 0.1667, 0.2477], ["C", 0.3333, 0.5, 0.2477], ["C", 0.5, 0.8333, 0.2477], ["C", 0.5, 0.3333, 0.2477], ["C", 0.6667, 0.6667, 0.2477], ["C", 0.8333, 0.0, 0.2477], ["C", 0.6667, 0.1667, 0.2477], ["C", 0.8333, 0.5, 0.2477], ["C", 0.0, 0.8333, 0.2477], ["C", 0.0, 0.3333, 0.2477], ["H", 0.1667, 0.6667, 0.2725], ["H", 0.3333, 0.0, 0.2725], ["H", 0.1667, 0.1667, 0.2725], ["H", 0.3333, 0.5, 0.2725], ["H", 0.5, 0.8333, 0.2725], ["H", 0.5, 0.3333, 0.2725], ["H", 0.6667, 0.6667, 0.2725], ["H", 0.8333, 0.0, 0.2725], ["H", 0.6667, 0.1667, 0.2725], ["H", 0.8333, 0.5, 0.2725], ["H", 0.0, 0.8333, 0.2725], ["H", 0.0, 0.3333, 0.2725], ["O", 0.7939, 0.6423, 0.7876], ["Ti", 0.7562, 0.0588, 0.8177], ["Hf", 0.4848, 0.8448, 0.8815], ["O", 0.645, 0.31, 0.9601], ["O", 0.8968, 0.018, 0.8448], ["O", 0.6827, 0.8396, 0.6732], ["O", 0.0324, 0.8731, 0.7746], ["O", 0.0139, 0.3429, 0.7786], ["Ti", 0.4373, 0.6341, 0.8205], ["Ti", 0.5122, 0.5387, 0.9212], ["O", 0.2713, 0.2976, 0.7304], ["O", 0.7755, 0.3359, 0.8906], ["O", 0.6761, 0.343, 0.6725], ["O", 0.8624, 0.4029, 0.7266], ["Ti", 0.2639, 0.4702, 0.8783], ["Ti", 0.1852, 0.6723, 0.9345], ["O", 0.6653, 0.4008, 0.8457], ["Ti", 0.6849, 0.6813, 0.7015], ["O", 0.8561, 0.7263, 0.8514], ["O", 0.457, 0.7907, 0.803], ["O", 0.1923, 0.3277, 0.6739], ["Hf", 0.2008, 0.3336, 0.7746], ["O", 0.785, 0.8496, 0.7251], ["O", 0.2495, 0.501, 0.8047], ["Hf", 0.0282, 0.4352, 0.8223], ["O", 0.2859, 0.2544, 0.8119], ["O", 0.68, 0.8512, 0.9624], ["O", 0.8741, 0.8567, 0.9085], ["O", 0.3206, 0.3896, 0.9117], ["O", 0.4039, 0.2062, 0.9084], ["Hf", 0.0455, 0.5171, 0.7494], ["O", 0.701, 0.9468, 0.8962], ["Ti", 0.1471, 0.1426, 0.7026], ["O", 0.8297, 0.255, 0.8324], ["O", 0.2117, 0.8161, 0.7971], ["O", 0.9921, 0.5611, 0.7902], ["O", 0.1146, 0.3546, 0.8546], ["Hf", 0.8259, 0.5435, 0.8784], ["O", 0.0053, 0.0215, 0.6721], ["O", 0.6069, 0.3446, 0.7617], ["O", 0.1608, 0.3206, 0.9628], ["O", 0.6109, 0.7662, 0.8496], ["Ti", 0.648, 0.5302, 0.763], ["Hf", 0.8221, 0.991, 0.9329], ["O", 0.3088, 0.6616, 0.9628], ["Ti", 0.2116, 0.8967, 0.7576], ["O", 0.3267, 0.6373, 0.6741], ["Hf", 0.3013, 0.0306, 0.8765], ["Ti", 0.3197, 0.9835, 0.6914], ["O", 0.531, 0.5905, 0.7303], ["O", 0.8483, 0.173, 0.9612], ["O", 0.526, 0.0749, 0.896], ["O", 0.2212, 0.5009, 0.7395], ["Ti", 0.7881, 0.8465, 0.8668], ["O", 0.5141, 0.5252, 0.6732], ["Ti", 0.7941, 0.0234, 0.7024], ["Hf", 0.3391, 0.4962, 0.7038], ["O", 0.4228, 0.4602, 0.8545], ["Ti", 0.9899, 0.8047, 0.9332], ["O", 0.5065, 0.5084, 0.797], ["Hf", 0.9901, 0.7292, 0.8129], ["Hf", 0.4178, 0.9572, 0.8131], ["O", 0.3324, 0.6433, 0.857], ["Ti", 0.0271, 0.3385, 0.9381], ["O", 0.1753, 0.8331, 0.6712], ["O", 0.6304, 0.0903, 0.7902], ["O", 0.3355, 0.1643, 0.9623], ["O", 0.1974, 0.1609, 0.8733], ["O", 0.1388, 0.7265, 0.7374], ["O", 0.385, 0.0637, 0.7775], ["O", 0.3339, 0.8819, 0.8553], ["O", 0.4822, 0.0097, 0.6709], ["O", 0.4906, 0.0126, 0.9614], ["O", 0.1279, 0.951, 0.8371], ["Ti", 0.8254, 0.4857, 0.694], ["O", 0.3139, 0.1475, 0.6727], ["O", 0.0091, 0.4828, 0.9624], ["O", 0.0483, 0.1316, 0.7907], ["O", 0.4528, 0.1596, 0.8414], ["O", 0.9798, 0.1165, 0.7262], ["O", 0.7637, 0.9363, 0.7896], ["O", 0.669, 0.5536, 0.9019], ["O", 0.3141, 0.8041, 0.9109], ["Ti", 0.6584, 0.2243, 0.8602], ["O", 0.4773, 0.6729, 0.907], ["O", 0.5083, 0.5089, 0.9628], ["O", 0.3978, 0.9776, 0.7282], ["O", 0.9938, 0.662, 0.9115], ["O", 0.8178, 0.6552, 0.6714], ["O", 0.0093, 0.1819, 0.9156], ["O", 0.1364, 0.4918, 0.9112], ["O", 0.6915, 0.0663, 0.7272], ["O", 0.1428, 0.8012, 0.9622], ["O", 0.9894, 0.5773, 0.8468], ["Hf", 0.9188, 0.9644, 0.7619], ["O", 0.8488, 0.6925, 0.9623], ["Ti", 0.4737, 0.3659, 0.8287], ["Ti", 0.5096, 0.1603, 0.9362], ["Ti", 0.1126, 0.1109, 0.8353], ["O", 0.1585, 0.9681, 0.9138], ["O", 0.9853, 0.5139, 0.6718], ["O", 0.828, 0.153, 0.6715], ["O", 0.174, 0.0078, 0.7222], ["Hf", 0.206, 0.1753, 0.9262], ["Hf", 0.5743, 0.1437, 0.7518], ["O", 0.6069, 0.0148, 0.8455], ["O", 0.7582, 0.5809, 0.7241], ["O", 0.009, 0.0021, 0.9608]]}, "definitions": "The barrier for holes is the channel's valence edge less the insulator's, and that for electrons is the insulator's conduction edge less the channel's. By our own rule, the glass's valence edge passes over one filled level for every 20 anions, which in oxides usually puts it 0.2 to 0.7 eV under the highest, and with nitrogen can put it further. Its conduction edge passes over up to as many empty levels that are spread over fewer than ten atoms.", "run_times": ["r²SCAN and HSE06 on the channel's crystal (8 atoms): 8 s on 16 vCPUs (Intel Xeon).", "melt, quench and vibrations of the glass with PET-MAD, 6 runs (105 atoms): 894 to 1,101 s each on 4 vCPUs (Intel Xeon).", "r²SCAN relaxation of the glass in the DFT code, 6 runs (105 atoms): 194 to 494 s each on 16 vCPUs (AMD EPYC).", "levels of the glass in the DFT code, once with HSE06 and twice with dielectric-dependent PBE0, 6 runs (105 atoms): 345 to 821 s each on 16 vCPUs (AMD EPYC, Intel Xeon).", "melt and quench of the insulator on the channel with PET-MAD, 10 runs (276 atoms): 770 to 1,872 s each on 16 vCPUs (AMD EPYC, Intel Xeon).", "r²SCAN relaxation of the stack in the DFT code, 10 runs (372 atoms): 232 to 627 s each on 16 vCPUs (AMD EPYC, Intel Xeon)."]}